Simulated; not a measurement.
{"formula": "Ti4SbAs2P", "space_group": "P-3m1", "property": "electric field gradients and quadrupole couplings", "method": {"name": "r²SCAN", "program": "dft", "known_error": "In our tests on 74 crystals, none a known magnet or with a U, 83 quadrupole couplings lay typically 10% from the measured ones, but small ones can be far off, and in four salts with nearly degenerate d orbitals Fe's Mössbauer splittings were mostly 1.6 to 3 times too large."}, "notes": ["The gradients are for atoms at rest. Vzz is the tensor's principal value of largest size. A coupling is the size of eQVzz/h, for the isotope's tabulated quadrupole moment Q (Stone, IAEA, INDC(NDS)-0833, 2021). A site's number counts its element's sites in the structure's order.", "Spin–orbit coupling is left out, which can move the gradients at and beside Sb. In our tests it moved some heavy elements' by next to nothing, and Bi's in Bi₂Se₃ by over half.", "The gradients are those of the magnetic state, whose order, uneven filling of the orbitals or slight distortion can give a site a gradient or an asymmetry that the structure's symmetry forbids. Where it makes a site's atoms differ, the largest is given. An NQR line leaves out the hyperfine field of that order, which would split it."], "caution": "Some of these results are doubtful; see the notes after them.", "structure": {"cell": {"a": 3.636, "c": 12.542}, "sites": [["Ti", "2d", "1/3", "2/3", 0.1447], ["Ti", "2d", "1/3", "2/3", 0.3974], ["Sb", "1a", 0, 0, 0], ["As", "2d", "1/3", "2/3", 0.7338], ["P", "1b", 0, 0, 0.5]], "relaxed_in": "r²SCAN", "starting_structure": "a calculated one from the Open Quantum Materials Database"}, "values": {"sites": {"Ti1": {"Vzz_1e21_V_per_m2": -1.91, "asymmetry": 0.0, "isotope": "49Ti", "quadrupole_coupling_size_MHz": 11.4, "highest_NQR_line_MHz": 2.45}, "Ti2": {"Vzz_1e21_V_per_m2": -1.85, "asymmetry": 0.0, "isotope": "49Ti", "quadrupole_coupling_size_MHz": 11.0, "highest_NQR_line_MHz": 2.37}, "Sb": {"Vzz_1e21_V_per_m2": -6.34, "asymmetry": 0.0, "isotope": "121Sb", "quadrupole_coupling_size_MHz": 83.3, "highest_NQR_line_MHz": 25.0}, "As": {"Vzz_1e21_V_per_m2": -1.25, "asymmetry": 0.0, "Vzz_axis": "along c", "isotope": "75As", "quadrupole_coupling_size_MHz": 9.42, "highest_NQR_line_MHz": 4.71}, "P": {"Vzz_1e21_V_per_m2": 0.91, "asymmetry": 0.0}}}, "ground_state": {"method": "r²SCAN", "program": "dft", "energy_above_hull_meV_per_atom": 93, "magnetic_order": "antiferromagnetic"}, "notes_on_the_results": {"notes": ["By Löwdin's projections, As's p orbital along the axis of Vzz holds 1.34 electrons, and the two across it 1.29 each on average. These counts move charge from anions to cations, so they compare only between sites with like neighbours, and to about 0.03 electron. In our tests an imbalance of under 0.2 electron followed the gradient poorly.", "At Ti1, Ti2, Sb and P, a coarser mesh of k-points may change the gradient by up to a quarter, or by 0.04 × 10²¹ V/m² where it is small.", "The remaining notes are on the crystal's structure and ground state.", "DFT often gives a metal weak moments that the real one lacks, so this one's may not be real."]}, "run_times": {"this_property": ["r²SCAN single point with electric field gradients, 2 runs (16 atoms, spin-polarised): 39 s (900 k-points) and 41 s (392 k-points) on 16 vCPUs.", "r²SCAN single point (16 atoms, 392 k-points, spin-polarised): 27 s on 16 vCPUs (AMD EPYC).", "Together these used 29 vCPU-minutes."]}}